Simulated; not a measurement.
{"formula": "LiTl3Te2Se6", "space_group": "C2/m", "property": "electric field gradients and quadrupole couplings", "method": {"name": "r²SCAN+rVV10", "program": "dft", "known_error": "In our tests on 74 crystals, 83 quadrupole couplings of various elements lay typically 10% from the measured ones, and within 25% four times in five, though small ones can be far off."}, "notes": ["The gradients are for atoms at rest. Vzz is the tensor's principal value of largest size. A coupling is the size of eQVzz/h, for the isotope's tabulated quadrupole moment Q (Stone, IAEA, INDC(NDS)-0833, 2021). A site's number counts its element's sites in the structure's order.", "Spin–orbit coupling is left out, which can move the gradients at and beside Tl and Te. In our tests it moved some heavy elements' by next to nothing, and Bi's in Bi₂Se₃ by over half.", "We haven't compared a gradient at Tl1 and Tl2 with measurement, so the known error doesn't cover it.", "The remaining notes are on the crystal's structure and ground state.", "The ground state's two gaps alone don't show whether spin–orbit coupling has inverted the bands.", "With spin–orbit coupling a gap in r²SCAN+rVV10 is usually too narrow, unless the bands are inverted, so it needn't be nearer the real one than the gap without."], "caution": "The crystal's structure or ground state is in some doubt; see the notes after the results.", "values": {"sites": {"Li": {"Vzz_1e21_V_per_m2": -0.027, "asymmetry": 0.03, "Vzz_axis": "towards a neighbouring Se", "isotope": "7Li", "quadrupole_coupling_size_MHz": 0.026, "highest_NQR_line_MHz": 0.013}, "Tl1": {"Vzz_1e21_V_per_m2": -7.27, "asymmetry": 0.23}, "Tl2": {"Vzz_1e21_V_per_m2": -7.05, "asymmetry": 0.02}, "Te": {"Vzz_1e21_V_per_m2": -3.29, "asymmetry": 0.11}, "Se1": {"Vzz_1e21_V_per_m2": -28.7, "asymmetry": 0.11}, "Se2": {"Vzz_1e21_V_per_m2": -25.3, "asymmetry": 0.13}}}, "structure": {"cell": {"a": 7.08, "b": 12.218, "c": 7.776, "beta": 107.12}, "sites": [["Li", "2a", 0, 0, 0], ["Tl", "2d", 0, 0.5, 0.5], ["Tl", "4h", 0, 0.1629, 0.5], ["Te", "4g", 0, 0.3345, 0], ["Se", "4i", 0.2646, 0, 0.8002], ["Se", "8j", 0.2386, 0.1671, 0.2141]], "relaxed_in": "r²SCAN+rVV10", "starting_structure": "a calculated one from the Alexandria database"}, "ground_state": {"method": "r²SCAN+rVV10", "program": "dft", "energy_above_hull_meV_per_atom": 3, "magnetic_order": "none"}, "notes_on_the_results": {"notes": ["The remaining notes are on the crystal's structure and ground state.", "In r²SCAN+rVV10, a gap as narrow as this crystal's is often half the real one, or less."]}, "run_times": {"this_property": ["r²SCAN+rVV10 single point with electric field gradients (12 atoms, 135 k-points): 7 s on 16 vCPUs (AMD EPYC)."]}}